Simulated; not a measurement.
{"formula": "FeCo", "space_group": "Pm-3m", "property": "dilute substitutional solute", "of": {"solute": "Sr"}, "method": {"name": "r²SCAN supercell, relaxed in a fixed cell and corrected for its strain", "program": "dft", "known_error": "In pure non-magnetic metals, plain r²SCAN missed 22 measured heats of solution by 0.13 eV on average and up to 0.5, 32 changes of volume by 0.6 Å³ and up to 3.8, with transition metals' the worst, and 18 bindings with a vacancy by 0.07 eV and up to 0.2, and all three heats at saturation were 0.3 to 0.7 eV too high; no compound was checked; no magnet was checked in this functional."}, "notes": ["One atom of Sr took the place of one of Fe or Co in a ferromagnetic supercell of 64 atoms that repeats every 9.8 Å, and the atoms were relaxed in the fixed cell. Each of two unlike sites was calculated.", "No site between the atoms was calculated. Each relaxation kept its starting symmetry, so a lower form with less would have been missed. Zero-point motion and the entropy of vibrations are left out.", "The remaining notes are on the crystal's structure and ground state.", "r²SCAN can give a metal moments that are too large, or that the real one lacks, and can choose the wrong order."], "values": {"replaces": "Fe", "heat_of_solution_from_its_element_eV": 4.94, "chemical_potential_of_the_replaced_atom_for_that_heat_from_its_element_eV": -0.43, "heat_of_solution_at_saturation_eV": 4.94, "change_of_volume_Å3_per_solute_atom": 15.7, "solute_moment_μB": -0.1}, "structure": {"cell": {"a": 2.838}, "sites": [["Fe", "1a", 0, 0, 0], ["Co", "1b", 0.5, 0.5, 0.5]], "relaxed_in": "r²SCAN", "starting_structure": "a measured one from the Crystallography Open Database"}, "ground_state": {"method": "r²SCAN", "program": "dft", "energy_above_hull_meV_per_atom": 0, "magnetic_order": "ferromagnetic"}, "notes_on_the_results": {"notes": ["Its heat of solution on Fe is 4.94 eV, counted from fcc Sr (space group Fm-3m, ferromagnetic in r²SCAN, unlike the real metal; the moments lower it by about 8 meV per atom). That is for the growth of the host that favours the solute most, with a chemical potential, counted from the element at 0 K, of −0.43 eV for Fe, in equilibrium with solid Fe₃Co₄ from Alexandria. It would be 6.48 eV on Co, in the growth that favours each. None of the compounds of Sr that were calculated would form first in that growth, so the heat at saturation is the same. The higher that is, the less dissolves.", "Relaxing moves the nearest atoms: 8 Co by 0.14 Å outwards on average; 6 Fe by 0.08 Å outwards on average. By the cell's stress and the host's bulk modulus, each atom of Sr would swell the crystal by 15.7 Å³, or 138% of a mean atom's volume. For the fixed cell's strain, 0.14 eV has been taken off its energy there. For so large a misfit, larger cells changed the heats by up to 0.2 eV in our tests. The Sr has a moment of 0.15 μB, against the host's. It changes the crystal's net moment by −5.18 μB."]}, "run_times": {"this_property": ["Choice of a supercell: 4 s on 16 vCPUs (AMD EPYC).", "r²SCAN single point, 3 runs (2 atoms, 6,912 k-points, spin-polarised): 5 to 9 s each on 4 vCPUs (AMD EPYC), summing to 22 s.", "r²SCAN single point, 2 runs (64 atoms, 6×6×6 k-mesh, spin-polarised): 93 to 97 s each on 16 vCPUs (AMD EPYC).", "r²SCAN relaxation in a fixed cell, 4 runs (64 atoms, 3×3×3 k-mesh, spin-polarised): from 36 s (4 steps) to 53 s (6 steps) on 16 vCPUs (AMD EPYC), summing to 2.9 min.", "Together these used 1.7 vCPU-hours.", "Its runs, timed or not, include those on the perfect crystal, but not any shared ones behind its elements' energies and its competing phases."]}}